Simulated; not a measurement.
{"material": "YTe on SiGe(110)", "family": "metallic compounds on silicon and germanium", "design": {"semiconductor": "SiGe", "face": "(110)", "contact": "YTe"}, "name": "YTe on SiGe(110)", "semiconductor": "SiGe", "semiconductor_face": "(110)", "contact": "YTe", "contact_structure": "relaxed from COD 9008769", "contact_space_group": "Fm-3m", "spin": "none, so any magnetic order is left out", "terminating_element": null, "segregated_element": null, "method": "Periodic cells of alternating semiconductor and contact, each with two interfaces and its own orientation of the contact, which takes the strain. The learned potential PET-MAD chose each cell's endings and arrangement. Our DFT code then relaxed all but the semiconductor's middle in r²SCAN (PAW, 480 eV). A barrier joins r²SCAN's Fermi level to the bulk's HSE06 band edges through the electrostatic potential in that middle, with spin–orbit coupling in the valence edge. It and the interface energy are means of the cell's two interfaces. The interface energy is against the bulk semiconductor and the strained contact, whose strain energy is the learned potential's, at the chemical potentials given, and against the pure element for any added atoms. A relaxation has settled once its forces are under 0.12 eV/Å and the next step promises under 0.03 eV, or once they are under 0.35 eV/Å and two steps have gained under 0.03 eV.", "check_against_measurements": {"summary": "This method failed its comparison with measurements on such contacts. Against published barriers of 12 compound contacts on Si and Ge, half of them sputtered nitrides and most with one reading, it was 0.30 eV off (root mean square). The difference between two contacts was 0.36 eV off, which is worse than the 0.26 eV of predicting none, and had the right sign in only 7 of 18 pairs that differ by 0.2 eV or more. Three of the nitrides, including the worst miss, had an amorphous layer at the interface, which the calculation lacks, but it fails without them too. SiGe and interface energies are unchecked. So these values are this method's, and aren't known to be a real contact's.", "properties": {}}, "notes": ["every interface is clean and at 0 K; the search lets the outer 3 to 4 Å of each crystal mix, which for a reactive metal can take up most or all of the contact, as that may be only 11 Å thick", "the search is short and can miss the lowest arrangement, and the barriers have no image lowering or band bending", "the k-mesh is shifted to leave out the zone's centre, so states at a band's very edge aren't sampled; a negative barrier means that the Fermi level lies in the band, and its size is rough", "VASP supplied the band edges' small steps from the k-mesh to the true extrema, and the spin–orbit shift", "SiGe is an ordered crystal, which stands for the alloy with equal parts"], "caution": "Some of these results are doubtful; see the notes after them.", "electron_barrier_eV": 0.8, "hole_barrier_eV": 0.24, "hse06_band_gap_eV": 1.03, "interface_energy_J_per_m2": 0.36, "values_are": "means over the cells", "cells_without_a_result": 0, "barrier_standard_error_eV": 0.11, "barrier_standard_error_is": "from these cells' scatter", "chemical_potentials_against_the_elements_eV": {"Si": 0.01, "Ge": 0.01, "Y": -1.54, "Te": -1.54}, "cells": [{"contact_face": "(100)", "contact_strains_percent": [0.5, -5.2], "area_angstrom2": 108.7, "formula": "Ge65Si65Te30Y30", "electron_barrier_eV": 0.97, "hole_barrier_eV": 0.07, "interface_energy_J_per_m2": 0.23, "k_mesh": [4, 2, 1], "largest_force_eV_per_angstrom": 0.102, "relaxation_settled": true, "thickest_mixed_layer_angstrom": 0.0, "contact_atoms": 60, "contact_atoms_over_3.6_angstrom_from_the_semiconductors": 48, "structure_from_the_learned_potential": {"lattice_angstrom": [[-7.841, 5.545, 0.0], [-3.921, -11.089, 0.0], [1.828, 2.15, 42.94]], "species": ["Te", "Te", "Te", "Te", "Te", "Te", "Y", "Y", "Y", "Y", "Y", "Y", "Si", "Ge", "Si", "Ge", "Si", "Ge", "Ge", "Ge", "Si", "Si", "Ge", "Ge", "Si", "Ge", "Si", "Si", "Si", "Ge", "Si", "Ge", "Si", "Si", "Si", "Si", "Ge", "Si", "Ge", "Ge", "Ge", "Ge", "Si", "Si", "Si", "Si", "Si", "Ge", "Ge", "Ge", "Ge", "Ge", "Si", "Si", "Si", "Si", "Si", "Ge", "Ge", "Ge", "Ge", "Ge", "Si", "Si", "Si", "Si", "Si", "Ge", "Ge", "Ge", "Ge", "Ge", "Si", "Si", "Si", "Si", "Si", "Ge", "Ge", "Ge", "Ge", "Ge", "Si", "Si", "Si", "Si", "Si", "Ge", "Ge", "Ge", "Ge", "Ge", "Si", "Si", "Si", "Si", "Si", "Ge", "Ge", "Ge", "Ge", "Ge", "Si", "Si", "Si", "Si", "Si", "Ge", "Ge", "Ge", "Ge", "Ge", "Ge", "Ge", "Ge", "Ge", "Si", "Ge", "Si", "Si", "Si", "Si", "Si", "Ge", "Ge", "Si", "Si", "Si", "Ge", "Si", "Ge", "Ge", "Ge", "Si", "Ge", "Si", "Ge", "Ge", "Si", "Si", "Ge", "Si", "Y", "Y", "Y", "Y", "Y", "Y", "Te", "Te", "Te", "Te", "Te", "Te", "Y", "Y", "Y", "Y", "Y", "Y", "Te", "Te", "Te", "Te", "Te", "Te", "Y", "Y", "Y", "Y", "Y", "Y", "Te", "Te", "Te", "Te", "Te", "Te", "Y", "Y", "Y", "Y", "Y", "Y", "Te", "Te", "Te", "Te", "Te", "Te"], "cartesian_positions_angstrom": [[-4.896, -0.628, -15.342], [-8.744, -2.781, -15.337], [-6.704, 3.056, -15.346], [-6.7, -6.402, -15.31], [-4.821, -10.078, -15.3], [-2.784, -4.49, -15.239], [-5.788, -3.498, -14.76], [-3.792, -7.406, -14.345], [-2.021, -1.588, -14.27], [-3.835, 2.022, -13.878], [-9.782, -5.397, -13.81], [-7.876, 1.078, -13.277], [-5.823, -2.772, -11.958], [-3.858, -1.206, -11.934], [-9.901, -2.911, -11.904], [-7.89, -1.473, -11.91], [-5.858, -8.218, -11.88], [-7.748, 4.238, -11.88], [-7.935, -6.827, -11.855], [-3.901, -6.732, -11.738], [-1.9, -2.763, -11.726], [-5.87, 2.615, -11.742], [-5.884, -4.109, -9.918], [-1.943, 1.436, -9.895], [-7.834, -0.123, -9.862], [-9.841, -4.14, -9.831], [-7.848, 5.528, -9.847], [-7.869, -5.525, -9.843], [-3.867, -0.014, -9.842], [-1.897, -4.183, -9.778], [-3.92, -5.489, -9.761], [-5.88, 1.302, -9.747], [-5.877, -2.784, -7.893], [-5.873, -8.319, -7.882], [-9.812, -2.778, -7.854], [-1.939, -2.777, -7.832], [-7.834, -6.925, -7.874], [-5.88, 2.764, -7.842], [-3.901, -1.394, -7.87], [-7.836, 4.167, -7.856], [-3.92, -6.916, -7.827], [-7.844, -1.408, -7.842], [-3.918, -0.01, -5.895], [-7.839, -5.548, -5.893], [-0.003, 0.002, -5.885], [-3.923, -5.536, -5.87], [-7.832, -0.009, -5.885], [-5.88, -4.149, -5.901], [-5.874, 1.387, -5.878], [-1.948, -4.166, -5.874], [-1.962, 1.394, -5.899], [-9.802, -4.159, -5.886], [-5.881, -8.317, -3.921], [-5.881, -2.772, -3.921], [-9.802, -2.772, -3.921], [-1.96, -2.772, -3.921], [-5.881, 2.772, -3.921], [-3.921, -1.386, -3.921], [-7.841, -6.931, -3.921], [-7.841, 4.158, -3.921], [-3.921, -6.931, -3.921], [-7.841, -1.386, -3.921], [-3.921, -5.545, -1.96], [-3.921, 0.0, -1.96], [-7.841, 0.0, -1.96], [-11.762, -5.545, -1.96], [-7.841, -5.545, -1.96], [-1.96, 1.386, -1.96], [-5.881, -4.158, -1.96], [-9.802, -4.158, -1.96], [-1.96, -4.158, -1.96], [-5.881, 1.386, -1.96], [-1.96, -2.772, 0.0], [-5.881, -8.317, 0.0], [-5.881, 2.772, 0.0], [-9.802, -2.772, 0.0], [-5.881, -2.772, 0.0], [-3.921, -6.931, 0.0], [-3.921, -1.386, 0.0], [-7.841, -1.386, 0.0], [-7.841, 4.158, 0.0], [-7.841, -6.931, 0.0], [-11.762, -5.545, 1.96], [-3.921, -5.545, 1.96], [-7.841, -5.545, 1.96], [-7.841, 0.0, 1.96], [-3.921, 0.0, 1.96], [-1.96, -4.158, 1.96], [-1.96, 1.386, 1.96], [-5.881, 1.386, 1.96], [-9.802, -4.158, 1.96], [-5.881, -4.158, 1.96], [-9.802, -2.772, 3.921], [-1.96, -2.772, 3.921], [-5.881, -2.772, 3.921], [-5.881, 2.772, 3.921], [-5.881, -8.317, 3.921], [-7.841, 4.158, 3.921], [-3.921, -6.931, 3.921], [-7.841, -6.931, 3.921], [-7.841, -1.386, 3.921], [-3.921, -1.386, 3.921], [-7.848, -0.008, 5.893], [0.004, 0.002, 5.87], [-3.927, 0.005, 5.87], [-7.842, -5.553, 5.903], [-3.927, -5.55, 5.89], [-9.798, -4.153, 5.888], [-1.969, -4.162, 5.881], [-5.884, -4.149, 5.909], [-5.885, 1.386, 5.888], [-1.957, 1.387, 5.882], [-7.846, 4.134, 7.806], [-3.932, -1.375, 7.829], [-7.853, -1.386, 7.874], [-3.917, -6.917, 7.87], [-5.87, -8.31, 7.844], [-7.838, -6.934, 7.887], [-1.978, -2.77, 7.837], [-9.804, -2.795, 7.873], [-5.889, 2.753, 7.867], [-5.891, -2.78, 7.905], [-3.914, 0.062, 9.752], [-1.88, 1.358, 9.776], [-9.809, -4.248, 9.798], [-7.828, 5.43, 9.803], [-7.925, 0.014, 9.838], [-3.937, -5.536, 9.85], [-2.025, -4.101, 9.828], [-7.807, -5.596, 9.9], [-5.914, 1.392, 9.862], [-5.894, -4.118, 9.928], [-3.93, -1.176, 11.728], [-5.664, -8.465, 11.812], [-8.051, -1.312, 11.825], [-9.906, -3.007, 11.834], [-7.884, 4.164, 11.844], [-3.817, -6.832, 11.86], [-2.049, -2.835, 11.889], [-5.922, -2.633, 11.885], [-7.731, -6.948, 11.913], [-5.875, 2.745, 11.852], [-3.952, -10.358, 13.889], [-1.942, -5.19, 13.837], [-7.817, -3.24, 13.998], [-5.911, -7.013, 14.195], [-3.927, -1.645, 14.398], [-5.86, 2.327, 14.659], [-2.944, 1.283, 15.287], [-4.88, -4.345, 15.278], [-6.844, -0.536, 15.292], [-0.959, -2.334, 15.313], [-8.925, -5.904, 15.272], [-2.889, -7.809, 15.316], [-6.854, -0.498, 18.458], [-4.896, -4.222, 18.444], [-2.947, -7.883, 18.439], [-8.84, -6.018, 18.416], [-2.937, 1.33, 18.467], [-0.979, -2.34, 18.466], [-5.904, -6.981, 18.107], [-3.934, -10.652, 18.148], [-5.872, 2.281, 18.11], [-3.923, -1.442, 18.132], [-1.947, -5.114, 18.185], [-7.832, -3.259, 18.141], [-7.838, -3.274, 21.228], [-5.881, -6.966, 21.203], [-3.936, -10.655, 21.244], [-5.892, 2.275, 21.213], [-3.916, -1.422, 21.239], [-1.952, -5.12, 21.279], [-2.953, 1.357, 21.498], [-0.986, -2.34, 21.516], [-6.85, -0.502, 21.497], [-4.892, -4.193, 21.483], [-2.94, -7.889, 21.475], [-8.831, -6.042, 21.456], [-8.841, -6.045, 24.534], [-2.952, 1.371, 24.571], [-0.963, -2.352, 24.596], [-6.867, -0.517, 24.579], [-4.896, -4.195, 24.556], [-2.938, -7.9, 24.542], [-3.91, -1.416, 24.58], [-1.957, -5.123, 24.536], [-7.84, -3.285, 24.438], [-5.882, -6.955, 24.435], [-3.937, -10.66, 24.508], [-5.891, 2.268, 24.46]]}, "structure_relaxed_in_r2scan": {"lattice_angstrom": [[-7.841, 5.545, 0.0], [-3.921, -11.089, 0.0], [1.823, 2.214, 42.916]], "species": ["Te", "Te", "Te", "Te", "Te", "Te", "Y", "Y", "Y", "Y", "Y", "Y", "Si", "Ge", "Si", "Ge", "Si", "Ge", "Ge", "Ge", "Si", "Si", "Ge", "Ge", "Si", "Ge", "Si", "Si", "Si", "Ge", "Si", "Ge", "Si", "Si", "Si", "Si", "Ge", "Si", "Ge", "Ge", "Ge", "Ge", "Si", "Si", "Si", "Si", "Si", "Ge", "Ge", "Ge", "Ge", "Ge", "Si", "Si", "Si", "Si", "Si", "Ge", "Ge", "Ge", "Ge", "Ge", "Si", "Si", "Si", "Si", "Si", "Ge", "Ge", "Ge", "Ge", "Ge", "Si", "Si", "Si", "Si", "Si", "Ge", "Ge", "Ge", "Ge", "Ge", "Si", "Si", "Si", "Si", "Si", "Ge", "Ge", "Ge", "Ge", "Ge", "Si", "Si", "Si", "Si", "Si", "Ge", "Ge", "Ge", "Ge", "Ge", "Si", "Si", "Si", "Si", "Si", "Ge", "Ge", "Ge", "Ge", "Ge", "Ge", "Ge", "Ge", "Ge", "Si", "Ge", "Si", "Si", "Si", "Si", "Si", "Ge", "Ge", "Si", "Si", "Si", "Ge", "Si", "Ge", "Ge", "Ge", "Si", "Ge", "Si", "Ge", "Ge", "Si", "Si", "Ge", "Si", "Y", "Y", "Y", "Y", "Y", "Y", "Te", "Te", "Te", "Te", "Te", "Te", "Y", "Y", "Y", "Y", "Y", "Y", "Te", "Te", "Te", "Te", "Te", "Te", "Y", "Y", "Y", "Y", "Y", "Y", "Te", "Te", "Te", "Te", "Te", "Te", "Y", "Y", "Y", "Y", "Y", "Y", "Te", "Te", "Te", "Te", "Te", "Te"], "cartesian_positions_angstrom": [[-4.849, -0.707, -15.379], [-8.75, -2.897, -15.372], [-6.723, 3.009, -15.298], [-6.651, -6.472, -15.331], [-4.85, -10.097, -15.305], [-2.795, -4.52, -15.217], [-5.791, -3.561, -14.659], [-3.742, -7.431, -14.348], [-2.027, -1.624, -14.261], [-3.849, 1.972, -13.839], [-9.787, -5.412, -13.757], [-7.821, 1.185, -12.991], [-5.818, -2.748, -11.925], [-3.862, -1.156, -11.923], [-9.926, -2.894, -11.893], [-7.908, -1.477, -11.935], [-5.879, -8.221, -11.871], [-7.769, 4.274, -11.859], [-7.893, -6.775, -11.855], [-3.934, -6.755, -11.733], [-1.938, -2.692, -11.683], [-5.806, 2.715, -11.688], [-5.873, -4.097, -9.899], [-1.95, 1.447, -9.887], [-7.845, -0.125, -9.867], [-9.836, -4.131, -9.82], [-7.851, 5.553, -9.822], [-7.86, -5.496, -9.824], [-3.872, 0.002, -9.819], [-1.908, -4.184, -9.784], [-3.927, -5.49, -9.766], [-5.888, 1.304, -9.751], [-5.879, -2.775, -7.881], [-5.876, -8.308, -7.878], [-9.817, -2.768, -7.846], [-1.94, -2.772, -7.832], [-7.837, -6.924, -7.875], [-5.891, 2.769, -7.843], [-3.902, -1.394, -7.863], [-7.839, 4.173, -7.852], [-3.919, -6.91, -7.829], [-7.843, -1.405, -7.835], [-3.916, -0.006, -5.894], [-7.844, -5.55, -5.896], [-0.003, 0.004, -5.884], [-3.925, -5.537, -5.872], [-7.838, -0.0, -5.886], [-5.881, -4.151, -5.898], [-5.872, 1.388, -5.88], [-1.953, -4.162, -5.878], [-1.958, 1.397, -5.9], [-9.8, -4.157, -5.885], [-5.881, -8.317, -3.921], [-5.881, -2.772, -3.921], [-9.802, -2.772, -3.921], [-1.96, -2.772, -3.921], [-5.881, 2.772, -3.921], [-3.921, -1.386, -3.921], [-7.841, -6.931, -3.921], [-7.841, 4.158, -3.921], [-3.921, -6.931, -3.921], [-7.841, -1.386, -3.921], [-3.921, -5.545, -1.96], [-3.921, 0.0, -1.96], [-7.841, 0.0, -1.96], [-11.762, -5.545, -1.96], [-7.841, -5.545, -1.96], [-1.96, 1.386, -1.96], [-5.881, -4.158, -1.96], [-9.802, -4.158, -1.96], [-1.96, -4.158, -1.96], [-5.881, 1.386, -1.96], [-1.96, -2.772, 0.0], [-5.881, -8.317, 0.0], [-5.881, 2.772, 0.0], [-9.802, -2.772, 0.0], [-5.881, -2.772, 0.0], [-3.921, -6.931, 0.0], [-3.921, -1.386, 0.0], [-7.841, -1.386, 0.0], [-7.841, 4.158, 0.0], [-7.841, -6.931, 0.0], [-11.762, -5.545, 1.96], [-3.921, -5.545, 1.96], [-7.841, -5.545, 1.96], [-7.841, 0.0, 1.96], [-3.921, 0.0, 1.96], [-1.96, -4.158, 1.96], [-1.96, 1.386, 1.96], [-5.881, 1.386, 1.96], [-9.802, -4.158, 1.96], [-5.881, -4.158, 1.96], [-9.802, -2.772, 3.921], [-1.96, -2.772, 3.921], [-5.881, -2.772, 3.921], [-5.881, 2.772, 3.921], [-5.881, -8.317, 3.921], [-7.841, 4.158, 3.921], [-3.921, -6.931, 3.921], [-7.841, -6.931, 3.921], [-7.841, -1.386, 3.921], [-3.921, -1.386, 3.921], [-7.849, -0.009, 5.892], [0.001, 0.0, 5.874], [-3.926, 0.003, 5.869], [-7.845, -5.552, 5.899], [-3.927, -5.554, 5.89], [-9.797, -4.156, 5.885], [-1.965, -4.168, 5.876], [-5.88, -4.156, 5.904], [-5.881, 1.381, 5.882], [-1.954, 1.386, 5.881], [-7.84, 4.128, 7.803], [-3.922, -1.381, 7.82], [-7.852, -1.398, 7.86], [-3.915, -6.919, 7.868], [-5.868, -8.312, 7.837], [-7.834, -6.945, 7.872], [-1.976, -2.769, 7.821], [-9.812, -2.798, 7.866], [-5.889, 2.754, 7.854], [-5.891, -2.775, 7.887], [-3.91, 0.05, 9.744], [-1.88, 1.353, 9.767], [-9.802, -4.25, 9.793], [-7.825, 5.432, 9.796], [-7.916, 0.014, 9.808], [-3.934, -5.518, 9.831], [-2.006, -4.103, 9.808], [-7.803, -5.589, 9.867], [-5.901, 1.372, 9.832], [-5.891, -4.115, 9.909], [-3.931, -1.224, 11.703], [-5.636, -8.453, 11.793], [-8.04, -1.3, 11.812], [-9.911, -2.982, 11.818], [-7.854, 4.144, 11.844], [-3.822, -6.793, 11.855], [-2.044, -2.833, 11.869], [-5.938, -2.641, 11.853], [-7.713, -6.949, 11.874], [-5.846, 2.739, 11.801], [-3.976, -10.292, 13.742], [-1.925, -5.205, 13.73], [-7.827, -3.244, 13.953], [-5.912, -6.979, 14.146], [-3.925, -1.622, 14.382], [-5.903, 2.367, 14.579], [-2.959, 1.31, 15.236], [-4.913, -4.312, 15.283], [-6.834, -0.527, 15.268], [-0.984, -2.351, 15.3], [-8.886, -5.905, 15.284], [-2.903, -7.802, 15.314], [-6.858, -0.486, 18.378], [-4.902, -4.222, 18.37], [-2.93, -7.887, 18.385], [-8.842, -6.013, 18.373], [-2.947, 1.331, 18.356], [-0.964, -2.35, 18.394], [-5.897, -6.983, 18.196], [-3.934, -10.656, 18.216], [-5.872, 2.286, 18.167], [-3.919, -1.445, 18.205], [-1.953, -5.116, 18.241], [-7.83, -3.258, 18.188], [-7.85, -3.27, 21.34], [-5.883, -6.966, 21.372], [-3.919, -10.663, 21.367], [-5.895, 2.276, 21.362], [-3.918, -1.419, 21.399], [-1.951, -5.12, 21.385], [-2.946, 1.351, 21.429], [-0.987, -2.343, 21.488], [-6.856, -0.5, 21.45], [-4.897, -4.193, 21.444], [-2.945, -7.888, 21.462], [-8.825, -6.045, 21.456], [-8.822, -6.05, 24.56], [-2.951, 1.37, 24.515], [-0.96, -2.354, 24.599], [-6.86, -0.517, 24.544], [-4.903, -4.198, 24.527], [-2.944, -7.895, 24.538], [-3.908, -1.421, 24.6], [-1.954, -5.123, 24.574], [-7.847, -3.284, 24.488], [-5.882, -6.959, 24.528], [-3.925, -10.664, 24.551], [-5.887, 2.267, 24.543]]}}, {"contact_face": "(111)", "contact_strains_percent": [3.9, 1.8], "area_angstrom2": 87.0, "formula": "Ge52Si52Te20Y23", "electron_barrier_eV": 0.6, "hole_barrier_eV": 0.43, "interface_energy_J_per_m2": 0.31, "k_mesh": [4, 2, 1], "largest_force_eV_per_angstrom": 0.074, "relaxation_settled": true, "thickest_mixed_layer_angstrom": 0.0, "contact_atoms": 43, "contact_atoms_over_3.6_angstrom_from_the_semiconductors": 35, "structure_from_the_learned_potential": {"lattice_angstrom": [[-7.841, 0.0, 0.0], [-3.921, -11.089, 0.0], [-0.002, 1.184, 41.395]], "species": ["Te", "Te", "Te", "Te", "Te", "Y", "Y", "Y", "Y", "Ge", "Ge", "Ge", "Ge", "Si", "Si", "Si", "Si", "Si", "Ge", "Si", "Si", "Si", "Ge", "Ge", "Ge", "Si", "Si", "Ge", "Ge", "Ge", "Ge", "Si", "Si", "Si", "Si", "Si", "Si", "Ge", "Ge", "Ge", "Ge", "Si", "Si", "Si", "Si", "Ge", "Ge", "Ge", "Ge", "Si", "Si", "Si", "Si", "Ge", "Ge", "Ge", "Ge", "Si", "Si", "Si", "Si", "Ge", "Ge", "Ge", "Ge", "Si", "Si", "Si", "Si", "Ge", "Ge", "Ge", "Ge", "Si", "Si", "Si", "Si", "Ge", "Ge", "Ge", "Ge", "Si", "Si", "Si", "Si", "Ge", "Ge", "Ge", "Ge", "Si", "Ge", "Ge", "Si", "Ge", "Ge", "Si", "Si", "Ge", "Ge", "Ge", "Si", "Si", "Si", "Ge", "Si", "Si", "Si", "Si", "Si", "Ge", "Ge", "Ge", "Ge", "Y", "Y", "Y", "Y", "Te", "Te", "Te", "Te", "Te", "Y", "Y", "Y", "Y", "Y", "Te", "Te", "Te", "Te", "Te", "Y", "Y", "Y", "Y", "Y", "Te", "Te", "Te", "Te", "Te", "Y", "Y", "Y", "Y", "Y"], "cartesian_positions_angstrom": [[-2.001, -4.147, -15.798], [-9.813, -8.617, -15.605], [-5.87, -10.739, -15.534], [-5.866, -2.033, -15.447], [-5.834, -6.167, -15.367], [-7.747, -4.071, -13.58], [-3.983, -4.093, -13.456], [-3.908, -9.657, -13.343], [-7.86, -9.658, -13.35], [-7.862, -6.708, -11.998], [-3.89, -6.734, -11.975], [-3.914, -1.256, -11.989], [-7.813, -1.242, -11.98], [-5.883, -8.2, -11.827], [-1.928, -2.77, -11.834], [-9.794, -8.247, -11.74], [-5.883, -2.757, -11.754], [-3.908, -0.042, -9.88], [-5.877, -9.673, -9.862], [-7.841, -0.03, -9.875], [-7.841, -5.571, -9.857], [-3.91, -5.566, -9.852], [-1.949, -4.135, -9.821], [-9.79, -9.697, -9.795], [-5.876, -4.151, -9.783], [-5.876, -8.321, -7.865], [-1.956, -2.771, -7.845], [-3.911, -1.382, -7.866], [-7.841, -1.38, -7.866], [-3.912, -6.937, -7.865], [-7.837, -6.936, -7.867], [-9.795, -8.326, -7.827], [-5.878, -2.764, -7.831], [-7.838, -5.55, -5.894], [-3.919, -5.55, -5.893], [-3.915, -0.002, -5.892], [-0.002, -0.001, -5.891], [-9.798, -9.71, -5.872], [-5.877, -9.698, -5.89], [-5.878, -4.159, -5.878], [-1.957, -4.16, -5.884], [-5.881, -2.772, -3.921], [-1.96, -2.772, -3.921], [-5.881, -8.317, -3.921], [-9.802, -8.317, -3.921], [-7.841, -6.931, -3.921], [-3.921, -6.931, -3.921], [-3.921, -1.386, -3.921], [-7.841, -1.386, -3.921], [-3.921, 0.0, -1.96], [0.0, 0.0, -1.96], [-3.921, -5.545, -1.96], [-7.841, -5.545, -1.96], [-5.881, -4.158, -1.96], [-1.96, -4.158, -1.96], [-5.881, -9.703, -1.96], [-9.802, -9.703, -1.96], [-5.881, -8.317, 0.0], [-9.802, -8.317, 0.0], [-1.96, -2.772, 0.0], [-5.881, -2.772, 0.0], [-3.921, -1.386, 0.0], [-7.841, -1.386, 0.0], [-3.921, -6.931, 0.0], [-7.841, -6.931, 0.0], [-3.921, -5.545, 1.96], [-7.841, -5.545, 1.96], [0.0, 0.0, 1.96], [-3.921, 0.0, 1.96], [-5.881, -9.703, 1.96], [-9.802, -9.703, 1.96], [-1.96, -4.158, 1.96], [-5.881, -4.158, 1.96], [-1.96, -2.772, 3.921], [-5.881, -2.772, 3.921], [-9.802, -8.317, 3.921], [-5.881, -8.317, 3.921], [-3.921, -6.931, 3.921], [-7.841, -6.931, 3.921], [-7.841, -1.386, 3.921], [-3.921, -1.386, 3.921], [-0.002, -0.008, 5.895], [-3.926, -0.008, 5.896], [-7.841, -5.549, 5.892], [-3.928, -5.549, 5.892], [-1.962, -4.169, 5.87], [-5.884, -4.157, 5.889], [-9.803, -9.705, 5.876], [-5.883, -9.708, 5.881], [-9.807, -8.314, 7.831], [-3.925, -1.398, 7.866], [-7.849, -1.399, 7.865], [-1.968, -2.786, 7.824], [-7.841, -6.93, 7.864], [-3.931, -6.932, 7.864], [-5.887, -8.322, 7.843], [-5.887, -2.782, 7.865], [-9.806, -9.708, 9.779], [-1.97, -4.156, 9.794], [-5.892, -9.694, 9.815], [-3.924, -0.039, 9.858], [-7.855, -0.033, 9.855], [-7.844, -5.577, 9.872], [-5.884, -4.13, 9.867], [-3.936, -5.587, 9.876], [-9.798, -8.316, 11.746], [-1.968, -2.714, 11.742], [-5.916, -8.33, 11.82], [-5.88, -2.662, 11.837], [-7.864, -6.803, 11.965], [-3.927, -6.819, 11.971], [-7.872, -1.198, 11.982], [-3.893, -1.172, 12.003], [-7.856, -4.144, 13.339], [-3.911, -4.143, 13.343], [-3.868, -9.632, 13.455], [-7.94, -9.611, 13.589], [-5.896, -0.548, 15.408], [-9.842, -7.495, 15.403], [-5.868, -5.148, 15.567], [-1.968, -3.015, 15.566], [-5.838, -9.621, 15.802], [-7.4, -7.357, 17.237], [-3.136, -5.296, 17.338], [-7.156, -2.807, 17.21], [-3.423, -0.777, 17.282], [-10.92, -9.578, 17.444], [-8.39, -5.097, 19.03], [-4.646, -3.017, 18.931], [-0.692, -0.737, 18.97], [-8.364, -9.591, 19.097], [-4.7, -7.389, 18.928], [-5.721, -9.616, 20.776], [-9.946, -7.351, 20.572], [-5.718, -5.2, 20.823], [-2.13, -2.953, 20.617], [-5.885, -0.722, 20.688], [-7.264, -7.442, 22.366], [-3.137, -5.169, 22.482], [-7.313, -2.956, 22.296], [-3.228, -0.734, 22.412], [-11.052, -9.525, 22.465], [-0.518, -0.692, 24.103], [-8.51, -9.728, 24.14], [-4.707, -7.237, 24.096], [-8.274, -5.198, 24.165], [-4.756, -2.957, 23.948]]}, "structure_relaxed_in_r2scan": {"lattice_angstrom": [[-7.841, 0.0, 0.0], [-3.921, -11.089, 0.0], [-0.008, 1.19, 41.42]], "species": ["Te", "Te", "Te", "Te", "Te", "Y", "Y", "Y", "Y", "Ge", "Ge", "Ge", "Ge", "Si", "Si", "Si", "Si", "Si", "Ge", "Si", "Si", "Si", "Ge", "Ge", "Ge", "Si", "Si", "Ge", "Ge", "Ge", "Ge", "Si", "Si", "Si", "Si", "Si", "Si", "Ge", "Ge", "Ge", "Ge", "Si", "Si", "Si", "Si", "Ge", "Ge", "Ge", "Ge", "Si", "Si", "Si", "Si", "Ge", "Ge", "Ge", "Ge", "Si", "Si", "Si", "Si", "Ge", "Ge", "Ge", "Ge", "Si", "Si", "Si", "Si", "Ge", "Ge", "Ge", "Ge", "Si", "Si", "Si", "Si", "Ge", "Ge", "Ge", "Ge", "Si", "Si", "Si", "Si", "Ge", "Ge", "Ge", "Ge", "Si", "Ge", "Ge", "Si", "Ge", "Ge", "Si", "Si", "Ge", "Ge", "Ge", "Si", "Si", "Si", "Ge", "Si", "Si", "Si", "Si", "Si", "Ge", "Ge", "Ge", "Ge", "Y", "Y", "Y", "Y", "Te", "Te", "Te", "Te", "Te", "Y", "Y", "Y", "Y", "Y", "Te", "Te", "Te", "Te", "Te", "Y", "Y", "Y", "Y", "Y", "Te", "Te", "Te", "Te", "Te", "Y", "Y", "Y", "Y", "Y"], "cartesian_positions_angstrom": [[-2.006, -4.15, -15.753], [-9.793, -8.612, -15.563], [-5.881, -10.756, -15.52], [-5.848, -2.063, -15.46], [-5.844, -6.192, -15.365], [-7.727, -4.072, -13.574], [-3.992, -4.103, -13.433], [-3.922, -9.639, -13.321], [-7.848, -9.668, -13.312], [-7.878, -6.696, -11.983], [-3.879, -6.732, -11.961], [-3.908, -1.259, -11.973], [-7.824, -1.235, -11.98], [-5.89, -8.155, -11.813], [-1.928, -2.752, -11.823], [-9.79, -8.235, -11.724], [-5.885, -2.718, -11.752], [-3.908, -0.035, -9.858], [-5.879, -9.673, -9.875], [-7.84, -0.021, -9.859], [-7.845, -5.558, -9.833], [-3.905, -5.554, -9.83], [-1.95, -4.125, -9.824], [-9.791, -9.694, -9.799], [-5.878, -4.149, -9.802], [-5.877, -8.324, -7.866], [-1.957, -2.774, -7.842], [-3.912, -1.38, -7.857], [-7.841, -1.379, -7.862], [-3.913, -6.934, -7.86], [-7.838, -6.932, -7.859], [-9.795, -8.328, -7.824], [-5.876, -2.769, -7.839], [-7.838, -5.548, -5.889], [-3.919, -5.548, -5.89], [-3.916, -0.0, -5.887], [0.001, -0.001, -5.889], [-9.799, -9.708, -5.871], [-5.878, -9.701, -5.892], [-5.878, -4.158, -5.88], [-1.957, -4.16, -5.883], [-5.881, -2.772, -3.921], [-1.96, -2.772, -3.921], [-5.881, -8.317, -3.921], [-9.802, -8.317, -3.921], [-7.841, -6.931, -3.921], [-3.921, -6.931, -3.921], [-3.921, -1.386, -3.921], [-7.841, -1.386, -3.921], [-3.921, 0.0, -1.96], [0.0, 0.0, -1.96], [-3.921, -5.545, -1.96], [-7.841, -5.545, -1.96], [-5.881, -4.158, -1.96], [-1.96, -4.158, -1.96], [-5.881, -9.703, -1.96], [-9.802, -9.703, -1.96], [-5.881, -8.317, 0.0], [-9.802, -8.317, 0.0], [-1.96, -2.772, 0.0], [-5.881, -2.772, 0.0], [-3.921, -1.386, 0.0], [-7.841, -1.386, 0.0], [-3.921, -6.931, 0.0], [-7.841, -6.931, 0.0], [-3.921, -5.545, 1.96], [-7.841, -5.545, 1.96], [0.0, 0.0, 1.96], [-3.921, 0.0, 1.96], [-5.881, -9.703, 1.96], [-9.802, -9.703, 1.96], [-1.96, -4.158, 1.96], [-5.881, -4.158, 1.96], [-1.96, -2.772, 3.921], [-5.881, -2.772, 3.921], [-9.802, -8.317, 3.921], [-5.881, -8.317, 3.921], [-3.921, -6.931, 3.921], [-7.841, -6.931, 3.921], [-7.841, -1.386, 3.921], [-3.921, -1.386, 3.921], [-0.001, -0.005, 5.89], [-3.924, -0.005, 5.89], [-7.842, -5.547, 5.888], [-3.924, -5.546, 5.886], [-1.962, -4.164, 5.872], [-5.883, -4.157, 5.892], [-9.803, -9.703, 5.88], [-5.884, -9.706, 5.882], [-9.804, -8.317, 7.84], [-3.923, -1.39, 7.86], [-7.847, -1.392, 7.859], [-1.966, -2.786, 7.827], [-7.84, -6.924, 7.862], [-3.927, -6.927, 7.856], [-5.883, -8.321, 7.841], [-5.884, -2.782, 7.867], [-9.803, -9.701, 9.8], [-1.97, -4.151, 9.804], [-5.889, -9.68, 9.818], [-3.916, -0.021, 9.838], [-7.854, -0.019, 9.835], [-7.841, -5.568, 9.858], [-5.88, -4.13, 9.877], [-3.933, -5.582, 9.857], [-9.799, -8.267, 11.747], [-1.969, -2.692, 11.732], [-5.91, -8.307, 11.812], [-5.867, -2.619, 11.822], [-7.853, -6.792, 11.97], [-3.936, -6.812, 11.965], [-7.877, -1.193, 11.971], [-3.883, -1.153, 11.994], [-7.842, -4.115, 13.316], [-3.902, -4.142, 13.313], [-3.848, -9.645, 13.433], [-7.953, -9.598, 13.576], [-5.899, -0.551, 15.4], [-9.834, -7.49, 15.411], [-5.875, -5.168, 15.518], [-1.962, -3.02, 15.556], [-5.829, -9.637, 15.749], [-7.334, -7.387, 17.252], [-3.2, -5.283, 17.284], [-7.104, -2.831, 17.193], [-3.4, -0.773, 17.279], [-10.974, -9.555, 17.398], [-8.422, -5.101, 18.982], [-4.622, -3.013, 18.94], [-0.688, -0.74, 18.967], [-8.403, -9.622, 19.065], [-4.664, -7.365, 18.96], [-5.778, -9.576, 20.748], [-9.86, -7.404, 20.604], [-5.803, -5.155, 20.818], [-2.096, -2.999, 20.647], [-5.875, -0.73, 20.696], [-7.239, -7.45, 22.428], [-3.163, -5.21, 22.469], [-7.29, -2.927, 22.334], [-3.231, -0.743, 22.433], [-11.087, -9.542, 22.467], [-0.539, -0.696, 24.138], [-8.561, -9.716, 24.18], [-4.66, -7.255, 24.167], [-8.318, -5.17, 24.171], [-4.711, -3.0, 24.002]]}}, {"contact_face": "(110)", "contact_strains_percent": [3.9, 3.9], "area_angstrom2": 87.0, "formula": "Ge55Si53Te22Y23", "electron_barrier_eV": 0.82, "hole_barrier_eV": 0.21, "interface_energy_J_per_m2": 0.53, "rough_electron_barriers_at_the_semiconductors_upper_and_lower_faces_from_the_field_in_its_middle_eV": [0.56, 1.08], "k_mesh": [4, 2, 1], "largest_force_eV_per_angstrom": 0.087, "relaxation_settled": true, "thickest_mixed_layer_angstrom": 0.2, "contact_atoms": 45, "contact_atoms_over_3.6_angstrom_from_the_semiconductors": 35, "structure_from_the_learned_potential": {"lattice_angstrom": [[7.841, 0.0, 0.0], [0.0, 11.089, 0.0], [-0.049, 2.714, 43.688]], "species": ["Te", "Te", "Te", "Y", "Y", "Y", "Te", "Te", "Te", "Te", "Y", "Y", "Y", "Y", "Ge", "Ge", "Si", "Si", "Si", "Si", "Ge", "Ge", "Si", "Si", "Ge", "Ge", "Ge", "Ge", "Si", "Si", "Ge", "Ge", "Si", "Si", "Ge", "Ge", "Si", "Si", "Si", "Si", "Si", "Si", "Ge", "Ge", "Ge", "Ge", "Si", "Si", "Si", "Si", "Ge", "Ge", "Ge", "Ge", "Si", "Si", "Si", "Si", "Ge", "Ge", "Ge", "Ge", "Si", "Si", "Si", "Si", "Ge", "Ge", "Ge", "Ge", "Si", "Si", "Si", "Si", "Ge", "Ge", "Ge", "Ge", "Si", "Si", "Si", "Si", "Ge", "Ge", "Ge", "Ge", "Si", "Si", "Si", "Si", "Ge", "Ge", "Ge", "Ge", "Si", "Si", "Si", "Si", "Ge", "Ge", "Ge", "Ge", "Ge", "Ge", "Si", "Si", "Ge", "Si", "Si", "Ge", "Ge", "Si", "Si", "Ge", "Si", "Ge", "Ge", "Si", "Y", "Ge", "Ge", "Ge", "Si", "Y", "Y", "Y", "Te", "Te", "Te", "Y", "Te", "Te", "Y", "Y", "Te", "Y", "Y", "Y", "Te", "Te", "Te", "Y", "Y", "Y", "Te", "Te", "Te", "Y", "Y", "Y", "Te", "Te", "Te"], "cartesian_positions_angstrom": [[1.961, 2.111, -20.124], [7.146, 5.692, -19.789], [4.481, 9.554, -19.691], [7.376, 0.346, -19.612], [4.428, 3.964, -19.616], [1.985, 7.606, -19.579], [0.255, 9.229, -17.605], [3.474, 5.909, -17.553], [7.746, 2.232, -17.076], [4.084, 2.062, -17.096], [1.944, 0.094, -15.972], [6.008, 10.967, -15.876], [1.99, 4.101, -15.539], [5.799, 4.139, -15.445], [5.851, 7.055, -14.112], [1.983, 7.087, -14.103], [7.85, 5.536, -13.855], [3.942, 11.107, -13.784], [3.886, 5.508, -13.742], [0.052, 0.119, -13.713], [5.878, 1.601, -13.662], [2.029, 1.627, -13.661], [5.887, 8.233, -11.958], [1.962, 8.22, -11.934], [3.922, 9.647, -11.861], [0.015, 9.658, -11.856], [0.009, 4.238, -11.782], [3.934, 4.237, -11.697], [5.889, 2.839, -11.666], [1.975, 2.849, -11.661], [5.896, 6.972, -9.871], [1.965, 6.968, -9.853], [3.928, 11.042, -9.87], [0.003, 11.039, -9.857], [5.89, 1.353, -9.79], [1.965, 1.35, -9.794], [0.008, 5.582, -9.805], [3.931, 5.599, -9.757], [5.888, 8.327, -7.878], [1.963, 8.326, -7.868], [1.964, 2.762, -7.844], [5.885, 2.761, -7.839], [0.004, 4.16, -7.857], [3.926, 9.71, -7.865], [0.006, 9.712, -7.854], [3.928, 4.16, -7.834], [0.002, -0.0, -5.886], [0.001, 5.544, -5.889], [3.923, -0.003, -5.891], [3.923, 5.548, -5.878], [5.885, 6.939, -5.902], [5.885, 1.385, -5.876], [1.963, 6.936, -5.897], [1.964, 1.386, -5.878], [1.96, 2.772, -3.921], [1.96, 8.317, -3.921], [5.881, 2.772, -3.921], [5.881, 8.317, -3.921], [0.0, 9.703, -3.921], [0.0, 4.158, -3.921], [3.921, 9.703, -3.921], [3.921, 4.158, -3.921], [3.921, 5.545, -1.96], [3.921, 0.0, -1.96], [0.0, 5.545, -1.96], [0.0, 0.0, -1.96], [1.96, 1.386, -1.96], [1.96, 6.931, -1.96], [5.881, 1.386, -1.96], [5.881, 6.931, -1.96], [5.881, 8.317, 0.0], [5.881, 2.772, 0.0], [1.96, 8.317, 0.0], [1.96, 2.772, 0.0], [3.921, 4.158, 0.0], [3.921, 9.703, 0.0], [0.0, 4.158, 0.0], [0.0, 9.703, 0.0], [0.0, 0.0, 1.96], [0.0, 5.545, 1.96], [3.921, 0.0, 1.96], [3.921, 5.545, 1.96], [5.881, 6.931, 1.96], [5.881, 1.386, 1.96], [1.96, 6.931, 1.96], [1.96, 1.386, 1.96], [1.96, 2.772, 3.921], [1.96, 8.317, 3.921], [5.881, 2.772, 3.921], [5.881, 8.317, 3.921], [0.0, 9.703, 3.921], [0.0, 4.158, 3.921], [3.921, 9.703, 3.921], [3.921, 4.158, 3.921], [3.886, 5.514, 5.898], [3.927, -0.022, 5.913], [-0.007, 5.539, 5.884], [0.023, 0.055, 5.843], [2.0, 1.406, 5.918], [1.948, 6.936, 5.899], [5.875, 1.39, 5.884], [5.853, 6.898, 5.851], [7.827, 9.728, 7.742], [0.037, 4.122, 7.824], [5.904, 8.328, 7.761], [5.871, 2.787, 7.843], [3.919, 4.18, 7.915], [1.937, 8.321, 7.876], [1.956, 2.706, 7.964], [3.911, 9.705, 7.911], [6.147, 7.046, 9.744], [4.084, 5.793, 9.731], [0.137, 5.455, 9.812], [5.718, 1.358, 9.771], [7.551, 10.892, 9.822], [2.05, 7.064, 9.928], [1.68, 1.481, 10.074], [3.796, -0.042, 9.977], [1.75, 9.814, 11.492], [6.889, 8.717, 11.458], [0.21, 3.609, 11.538], [4.06, 4.545, 11.718], [5.712, 2.699, 11.78], [1.015, 6.35, 12.595], [5.335, 10.82, 12.56], [2.577, 2.494, 12.979], [5.863, 5.749, 13.376], [3.25, 8.466, 13.654], [0.354, 0.526, 13.604], [6.92, 3.133, 14.494], [1.82, 4.732, 15.344], [4.394, 1.087, 15.348], [1.899, 10.215, 15.783], [4.473, 6.762, 15.825], [7.1, 8.456, 15.577], [2.948, 2.751, 17.566], [5.548, 10.156, 17.576], [0.256, 6.49, 17.666], [5.734, 4.481, 17.452], [0.324, 1.113, 17.568], [3.015, 8.372, 17.912], [7.312, 3.116, 19.779], [1.981, 10.638, 19.711], [4.811, 6.565, 19.682], [2.026, 4.845, 19.607], [4.653, 1.143, 19.666], [7.134, 8.67, 19.723], [3.052, 2.755, 21.695], [5.625, 10.284, 21.94], [0.341, 6.557, 21.658], [5.704, 4.676, 21.977], [0.454, 1.05, 21.927], [3.103, 8.441, 21.807]]}, "structure_relaxed_in_r2scan": {"lattice_angstrom": [[7.841, 0.0, 0.0], [0.0, 11.089, 0.0], [-0.131, 2.669, 43.803]], "species": ["Te", "Te", "Te", "Y", "Y", "Y", "Te", "Te", "Te", "Te", "Y", "Y", "Y", "Y", "Ge", "Ge", "Si", "Si", "Si", "Si", "Ge", "Ge", "Si", "Si", "Ge", "Ge", "Ge", "Ge", "Si", "Si", "Ge", "Ge", "Si", "Si", "Ge", "Ge", "Si", "Si", "Si", "Si", "Si", "Si", "Ge", "Ge", "Ge", "Ge", "Si", "Si", "Si", "Si", "Ge", "Ge", "Ge", "Ge", "Si", "Si", "Si", "Si", "Ge", "Ge", "Ge", "Ge", "Si", "Si", "Si", "Si", "Ge", "Ge", "Ge", "Ge", "Si", "Si", "Si", "Si", "Ge", "Ge", "Ge", "Ge", "Si", "Si", "Si", "Si", "Ge", "Ge", "Ge", "Ge", "Si", "Si", "Si", "Si", "Ge", "Ge", "Ge", "Ge", "Si", "Si", "Si", "Si", "Ge", "Ge", "Ge", "Ge", "Ge", "Ge", "Si", "Si", "Ge", "Si", "Si", "Ge", "Ge", "Si", "Si", "Ge", "Si", "Ge", "Ge", "Si", "Y", "Ge", "Ge", "Ge", "Si", "Y", "Y", "Y", "Te", "Te", "Te", "Y", "Te", "Te", "Y", "Y", "Te", "Y", "Y", "Y", "Te", "Te", "Te", "Y", "Y", "Y", "Te", "Te", "Te", "Y", "Y", "Y", "Te", "Te", "Te"], "cartesian_positions_angstrom": [[1.901, 2.123, -20.12], [7.09, 5.746, -19.83], [4.451, 9.569, -19.766], [7.278, 0.359, -19.608], [4.343, 3.955, -19.582], [1.867, 7.599, -19.583], [0.242, 9.267, -17.62], [3.361, 5.934, -17.584], [7.721, 2.198, -17.078], [4.07, 2.06, -17.111], [1.928, 0.107, -15.941], [5.992, 10.952, -15.822], [1.984, 4.105, -15.476], [5.799, 4.058, -15.337], [5.849, 7.046, -14.083], [1.948, 7.044, -14.046], [7.828, 5.548, -13.831], [3.924, 11.144, -13.747], [3.884, 5.532, -13.75], [0.046, 0.153, -13.68], [5.87, 1.604, -13.632], [2.019, 1.653, -13.645], [5.878, 8.233, -11.919], [1.956, 8.228, -11.891], [3.914, 9.646, -11.854], [0.004, 9.656, -11.855], [-0.01, 4.228, -11.778], [3.929, 4.238, -11.713], [5.877, 2.84, -11.623], [1.965, 2.87, -11.632], [5.887, 6.953, -9.85], [1.958, 6.939, -9.837], [3.915, 11.032, -9.853], [0.002, 11.029, -9.847], [5.881, 1.33, -9.775], [1.956, 1.342, -9.793], [-0.003, 5.559, -9.795], [3.929, 5.575, -9.756], [5.885, 8.314, -7.867], [1.958, 8.313, -7.864], [1.962, 2.751, -7.844], [5.88, 2.75, -7.838], [-0.0, 4.141, -7.851], [3.921, 9.69, -7.856], [0.001, 9.696, -7.848], [3.922, 4.145, -7.831], [0.001, -0.003, -5.89], [-0.0, 5.534, -5.891], [3.92, -0.006, -5.895], [3.92, 5.538, -5.88], [5.882, 6.928, -5.894], [5.881, 1.38, -5.87], [1.96, 6.927, -5.892], [1.961, 1.383, -5.873], [1.96, 2.772, -3.921], [1.96, 8.317, -3.921], [5.881, 2.772, -3.921], [5.881, 8.317, -3.921], [0.0, 9.703, -3.921], [0.0, 4.158, -3.921], [3.921, 9.703, -3.921], [3.921, 4.158, -3.921], [3.921, 5.545, -1.96], [3.921, 0.0, -1.96], [0.0, 5.545, -1.96], [0.0, 0.0, -1.96], [1.96, 1.386, -1.96], [1.96, 6.931, -1.96], [5.881, 1.386, -1.96], [5.881, 6.931, -1.96], [5.881, 8.317, 0.0], [5.881, 2.772, 0.0], [1.96, 8.317, 0.0], [1.96, 2.772, 0.0], [3.921, 4.158, 0.0], [3.921, 9.703, 0.0], [0.0, 4.158, 0.0], [0.0, 9.703, 0.0], [0.0, 0.0, 1.96], [0.0, 5.545, 1.96], [3.921, 0.0, 1.96], [3.921, 5.545, 1.96], [5.881, 6.931, 1.96], [5.881, 1.386, 1.96], [1.96, 6.931, 1.96], [1.96, 1.386, 1.96], [1.96, 2.772, 3.921], [1.96, 8.317, 3.921], [5.881, 2.772, 3.921], [5.881, 8.317, 3.921], [0.0, 9.703, 3.921], [0.0, 4.158, 3.921], [3.921, 9.703, 3.921], [3.921, 4.158, 3.921], [3.897, 5.512, 5.904], [3.929, -0.033, 5.899], [0.009, 5.519, 5.885], [0.023, 0.049, 5.85], [2.002, 1.402, 5.918], [1.952, 6.927, 5.891], [5.871, 1.389, 5.888], [5.876, 6.878, 5.845], [7.826, 9.753, 7.767], [0.04, 4.116, 7.85], [5.942, 8.306, 7.741], [5.858, 2.801, 7.847], [3.908, 4.204, 7.941], [1.936, 8.335, 7.842], [1.965, 2.7, 7.977], [3.955, 9.658, 7.854], [6.11, 7.099, 9.788], [4.039, 5.859, 9.733], [0.094, 5.495, 9.806], [5.661, 1.383, 9.782], [7.535, 10.951, 9.825], [2.006, 7.138, 9.929], [1.784, 1.428, 10.081], [3.77, -0.112, 9.855], [1.736, 9.926, 11.518], [6.868, 8.814, 11.449], [0.144, 3.68, 11.542], [4.013, 4.612, 11.731], [5.649, 2.784, 11.764], [0.918, 6.471, 12.55], [5.268, 10.924, 12.468], [2.476, 2.617, 13.027], [5.778, 5.868, 13.341], [3.195, 8.543, 13.669], [0.255, 0.621, 13.616], [6.761, 3.232, 14.452], [1.712, 4.799, 15.364], [4.295, 1.11, 15.338], [1.752, 10.221, 15.785], [4.346, 6.743, 15.825], [7.008, 8.471, 15.59], [3.023, 2.893, 17.597], [5.639, 10.334, 17.621], [0.333, 6.58, 17.673], [5.732, 4.578, 17.46], [0.355, 1.154, 17.625], [3.006, 8.444, 17.884], [6.943, 2.974, 19.807], [1.696, 10.418, 19.808], [4.48, 6.471, 19.725], [1.761, 4.754, 19.697], [4.375, 1.067, 19.724], [6.925, 8.543, 19.756], [3.06, 2.857, 21.773], [5.596, 10.336, 21.94], [0.361, 6.639, 21.775], [5.65, 4.751, 22.047], [0.394, 1.088, 22.007], [3.026, 8.438, 21.944]]}}], "notes_on_the_results": {"notes": ["the chemical potentials given are in the middle of the range that the two crystals allow; the search could add or remove atoms at those, as if from a reservoir, and the interface energy includes what that gained; had the two crystals been their only source, with pure elements left over, the same cells would give about 0.6 J/m², or less if those elements reacted in turn", "at hole barriers under 0.13 eV the Fermi level is inside r²SCAN's own valence band, whose holes may hold the barrier up"]}, "run_times": ["structure search with the learned potential PET-MAD, 3 runs (147 to 190 atoms): 774 to 806 s each on 16 vCPUs (AMD EPYC).", "r²SCAN relaxation in our DFT code (190 atoms): 200 s on 60 vCPUs (AMD EPYC).", "r²SCAN single point in our DFT code (190 atoms): 292 s on 60 vCPUs (AMD EPYC).", "r²SCAN relaxation in our DFT code, 2 runs (147 to 153 atoms): 126 to 595 s each on 16 vCPUs (AMD EPYC, Intel Xeon).", "r²SCAN single point in our DFT code, 2 runs (147 to 153 atoms): 92 to 231 s each on 16 vCPUs (AMD EPYC, Intel Xeon)."]}